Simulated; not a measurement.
{"formula": "MoMn4Ru", "space_group": "F-43m", "property": "optical response and colour of a metal", "method": {"name": "r²SCAN", "program": "dft", "known_error": "In our tests on 21 metals, its reflectance near 633 nm missed the measured one by 4 percentage points in the median, but by 19 to 28 in copper, TiN and AuAl₂, and in an earlier test by 38 in VN."}, "notes": ["The spectrum is that of independent particles, without local fields or spin–orbit coupling. The free electrons' damping isn't calculated, but taken as 0.1 eV. The transitions between bands are smeared by 0.1 eV, and their lifetimes, which would smooth peaks and dips, are left out.", "A reflectance is a flat surface's at normal incidence, and the colour is that of its mirror reflection in daylight. They and ε are means over polarisations. The film is free-standing and has that mean ε, and the sunlight is AM1.5G. The sphere is far smaller than the wavelength, and a value for a range is a mean over photon energy.", "These are the figures of the magnetic order that is given, and can change much with that order. The plasma energy and colour can be far off if the moments are false. Its magnetic order, with its orbitals, has less symmetry than the structure, and so adds to any difference between polarisations. Domains, or warmth, would average that part out.", "The lowest plasmon is taken as the first energy at which ε₁ rises through zero with an ε₂ under 2, or under 5 if that zero is sharp. The strongest peak of energy loss can lie far higher. Over 8 eV ε₁ often grazes zero, so the plasmon can be many eV wide, and another zero could have counted. Its energy hasn't been tested against measurement.", "The remaining notes are on the crystal's structure and ground state.", "r²SCAN can give a metal moments that are too large, or that the real one lacks, and can choose the wrong order."], "caution": "The crystal's structure or ground state is in some doubt; see the notes after the results.", "structure": {"cell": {"a": 6.825}, "sites": [["Mo", "4a", 0, 0, 0], ["Mn", "16e", 0.6245, 0.6245, 0.6245], ["Ru", "4c", 0.25, 0.25, 0.25]], "relaxed_in": "r²SCAN", "starting_structure": "a calculated one from the Alexandria database"}, "values": {"unscreened_plasma_energy_of_free_electrons_eV": 1.88, "lowest_plasmon_eV": 9.8, "interband_onset_eV": null, "reflectance_percent": {"450 nm": 61, "550 nm": 58, "633 nm": 59, "650 nm": 59}, "permittivity_at_633_nm": {"ε1": 4.7, "ε2": 32}, "interband_ε2": {"0.5 eV": 85, "0.75 eV": 54, "1 eV": 46, "1.25 eV": 42, "1.5 eV": 43, "2 eV": 31, "3 eV": 27, "5 eV": 11}, "colour_CIELAB": {"L*": 81, "a*": 1, "b*": -2, "C*": 2}, "sunlight_absorbed_by_an_opaque_piece_percent": 39, "daylight_through_a_10_nm_film_percent": 13, "width_of_hyperbolic_range_eV": null, "absorption_of_a_small_sphere_in_water_um2_per_um3": {"400 to 700 nm": 8.5, "700 to 1350 nm": 3.0}, "mean_interband_ε2_from_800_to_2500_nm": 51}, "ground_state": {"method": "r²SCAN", "program": "dft", "energy_above_hull_meV_per_atom": 235, "magnetic_order": "antiferromagnetic"}, "notes_on_the_results": {"notes": ["The free electrons' plasma energy is 1.88 eV (2.0 along c, 1.8 along a and 1.8 along b). With the transitions between bands, the lowest plasmon lies at 9.80 eV, where the mean ε₁ rises through zero and ε₂, with the free electrons' part, is 1.3.", "The mean ε₂ of the transitions between bands is already over 1 at 0.3 eV, the lowest energy that is looked at, so no onset is given. A clear window, in which it stays under 1 just above the plasmon, is looked for only where the plasmon lies under 5 eV.", "At 633 nm, depending on the polarisation, the reflectance runs from 58 to 61%, a contrast of 4 points by the unrounded values.", "The absorption of a small sphere of it in water has no strong, clear peak between 0.5 and 5 eV, but rises to 43 μm² per μm³ by 5 eV. The sphere's plasmon needs ε₁ near −3.5 and a small ε₂.", "From 2.36 eV to 2.75 eV, ε₁ is negative for one polarisation and positive for another, and that is the widest of several such stretches. But to count as hyperbolic it has to be larger in size than ε₂ in both, and no such range is 0.05 eV wide. Within that stretch it comes nearest at 2.64 eV, where ε is −3.7 + 29i along c and 4.0 + 33i along b.", "The order of its spins splits polarisations that the structure makes alike, so its contrast between polarisations and any hyperbolic range may owe something to that order, and aren't given as values.", "The remaining notes are on the crystal's structure and ground state.", "In its magnetic order, a distortion strains the crystal by up to 0.8% and shifts atoms by up to 0.07 Å, which is averaged out in the structure that is given."]}, "run_times": {"this_property": ["r²SCAN single point with independent-particle optics (12 atoms, 500 k-points, 202 bands, k·p interpolation between the k-points, spin-polarised): 2.6 min on 16 vCPUs (AMD EPYC)."]}}